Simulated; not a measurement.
{"formula": "Ta4Nb4Tc", "space_group": "I4/mmm", "property": "plasma frequency and Fermi velocity", "method": {"name": "r²SCAN", "program": "The DFT code and BoltzTraP2 26.3.1", "known_error": "In our tests on 28 metals, its plasma frequencies missed the measured ones by 13% in the median and were mostly too high, most of all in the magnets Fe and FeSn, at 1.7 and 2.6 times the measured."}, "notes": ["BoltzTraP2 interpolated the bands from 2079 irreducible k-points. The sums over the Fermi surface are at 300 K, without spin–orbit coupling. The plasma frequency is Drude's, unscreened. All electrons are taken to have one mean free path λ, which isn't calculated. Correlations that make electrons heavier are left out."], "values": {"plasma_frequency_eV": 5.95, "rms_fermi_velocity_1e5_m_per_s": 4.67, "resistivity_times_mean_free_path_1e-16_ohm_m2": 7.11, "lowest_plasma_frequency_eV": 5.01, "highest_plasma_frequency_eV": 7.48, "resistivity_times_mean_free_path_along_best_axis_1e-16_ohm_m2": 4.43, "resistivity_times_mean_free_path_along_worst_axis_1e-16_ohm_m2": 10.2}, "structure": {"cell": {"a": 9.851, "c": 3.243}, "sites": [["Ta", "8h", 0.3387, 0.3387, 0], ["Nb", "8i", 0.3341, 0, 0], ["Tc", "2a", 0, 0, 0]], "relaxed_in": "r²SCAN", "starting_structure": "a calculated one from the Alexandria database"}, "ground_state": {"method": "r²SCAN", "program": "dft", "energy_above_hull_meV_per_atom": 10, "magnetic_order": "none"}, "notes_on_the_results": {"notes": ["The plasma frequency is 5.01 eV in the ab plane and 7.48 along c, with a root mean square of 5.95. On their own k-mesh, these sums have 1.08 states per eV and atom at the Fermi level.", "The resistivity times λ is 10.2 × 10⁻¹⁶ Ω m² in the ab plane and 4.43 along c, with a harmonic mean of 7.11."]}, "run_times": {"this_property": ["r²SCAN single point with band energies (9 atoms, 375 k-points, bands at 78 k-points): 21 s on 4 vCPUs (Intel Xeon).", "r²SCAN single point with band energies, 9 runs (9 atoms, 375 k-points): from 10 s (bands at 134 k-points) to 37 s (bands at 1,040 k-points) on 16 vCPUs (Intel Xeon), summing to 3.3 min.", "BoltzTraP2, band interpolation and Boltzmann transport, 5 runs (9 atoms, 12 bands): from 7 s (78 irreducible k-points) to 40 s (2,079 irreducible k-points) on 4 vCPUs (AMD EPYC), summing to 79 s.", "Together these used 60 vCPU-minutes."]}}